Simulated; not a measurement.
{"formula": "Sc4GaGeN2", "space_group": "P-6m2", "property": "orbital make-up of the electronic states", "method": {"name": "r²SCAN, with Löwdin's projections of the states", "program": "our DFT code", "known_error": "In our tests on 61 crystals, our DFT code and VASP agreed within 0.05 eV on a centre and 1 point on a share nine times in ten, but another choice of orbitals often changes a share by 10 to 60% of itself, and typically moves a centre by 0.1 eV, or by 0.3 for an early metal's d and 0.7 for a metal's p."}, "notes": ["Our DFT code projects the states on free atoms' orbitals, made orthogonal by Löwdin's method, and our own script averages over energy, so counts and shares are approximate.", "A shell's centre is the mean energy of the middle 80% of its filled states, over all its element's atoms, and its marks are the means around their 10% and 90% points. Its count includes its share of the bonds, so a formally empty shell has one too.", "What a shell has below the lowest energy that is counted, as in the 2s bands of N, O and F, is left out, so its count can be short.", "Energies are from the Fermi level, and states are counted down to −12 eV, or −17 for Ga 4s and Ge 4s. A shell may have gaps between its marks, so its centre is a mean and needn't be a level. Weight in a distant band can pull a mark far out, and the centre too.", "Densities of states are of both spins, and are converged to about 5%, except beside narrow peaks and in dips. Those at the Fermi level are averaged over about 0.1 eV, so beside a steep edge they take in its tail.", "The rest of the states lies in shells that aren't named, such as most elements' outer s, or in no orbital, as between the atoms. Most metals' empty p shells aren't projected on, so their neighbours' counts and shares take in part of that weight.", "The d shell of Sc is wide enough to take in part of the neighbours' states, so its weight in the filled states and at the Fermi level can be too high."], "structure": {"cell": {"a": 3.23, "c": 13.752}, "sites": [["Sc", "2g", 0, 0, 0.3426], ["Sc", "2h", "1/3", "2/3", 0.1649], ["Ga", "1a", 0, 0, 0], ["Ge", "1d", "1/3", "2/3", 0.5], ["N", "2i", "2/3", "1/3", 0.2544]], "relaxed_in": "r²SCAN", "starting_structure": "a calculated one from the Open Quantum Materials Database"}, "values": {"filled_shells": {"Sc 3d": {"electrons_per_atom": 1.7, "centre_eV": -2.61, "lower_mark_eV": -5.3, "upper_mark_eV": -0.3}, "Ga 4s": {"electrons_per_atom": 1.3, "centre_eV": -5.64, "lower_mark_eV": -8.0, "upper_mark_eV": -2.8}, "Ga 4p": {"electrons_per_atom": 2.3, "centre_eV": -1.87, "lower_mark_eV": -6.0, "upper_mark_eV": -0.6}, "Ge 4s": {"electrons_per_atom": 1.5, "centre_eV": -8.42, "lower_mark_eV": -10.3, "upper_mark_eV": -5.0}, "Ge 4p": {"electrons_per_atom": 3.0, "centre_eV": -2.57, "lower_mark_eV": -5.9, "upper_mark_eV": -1.1}, "N 2p": {"electrons_per_atom": 4.2, "centre_eV": -4.14, "lower_mark_eV": -5.1, "upper_mark_eV": -3.3}}, "states_at_the_fermi_level_per_eV_per_atom": 0.42, "mean_states_per_eV_per_atom_in_ranges_from_the_fermi_level": {"−1.5 to 0 eV": 0.39, "−0.3 to 0 eV": 0.43, "0 to 0.3 eV": 0.36, "0 to 1.5 eV": 0.39}, "shares_at_the_fermi_level_percent": {"Sc 3d": 78, "Ga 4p": 10, "Ge 4p": 6, "N 2p": 1, "Ga 4s": 1, "the rest": 4}, "states_at_the_fermi_level_per_eV_per_atom_of_its_element": {"Sc 3d": 0.65, "Ga 4s": 0.031, "Ga 4p": 0.34, "Ge 4s": 0.012, "Ge 4p": 0.19, "N 2p": 0.022}}, "ground_state": {"method": "r²SCAN", "program": "our DFT code", "energy_above_hull_meV_per_atom": 113, "magnetic_order": "none"}, "notes_on_the_results": {"notes": ["Within 1.5 eV of the Fermi level the density of states, per eV and atom and averaged over about 0.1 eV, is highest (0.55) at the upper end of that range. Within 1.5 eV of the Fermi level it is lowest (0.25) at −1.25 eV."]}, "run_times": {"this_property": ["Our DFT code, r²SCAN single point with density of states (8 atoms, 507 k-points, 2,645-point k-mesh for the density of states): 35 s on 4 vCPUs (AMD EPYC)."]}}